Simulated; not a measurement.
{"formula": "TlAlSiO4", "space_group": "Pnma", "property": "point defect", "of": {"defect": "Ti on Al's site"}, "method": {"name": "HSE06 supercell at one k-point, with the atoms held where r²SCAN left them after a search in PBEsol, and corrected for its size", "program": "VASP 6.6.1, with our DFT code for the band gap and the permittivities, and pydefect 0.10.1 for the correction"}, "notes": ["Charges from +1 to −1 were calculated, in a supercell of 56 atoms whose images lie 9.8 Å apart. There, at one mean-value k-point, away from Γ, VASP relaxed 13 defect structures with PBEsol, and then, with r²SCAN, the best at each charge that the defect held. A relaxation stops, often at its first step in the second functional, once it is predicted to gain under 4 meV more in the first or 8 meV in the second, and that gain is counted. One that runs out of steps may have up to 50 meV left. The size correction (after Kumagai and Oba) uses a static permittivity of 10 to 23 by axis.", "Where Ti has a partly filled d or f shell, its levels are less sure, since its structures and spins come from semilocal functionals, and a hybrid too can misplace such a shell.", "Only the nearest neighbours are listed, so longer bonds may be left out.", "In such a compound of Tl, HSE06's gap may be too wide as well as too narrow, and the levels' depths err with it.", "The remaining notes are on the crystal's structure and ground state.", "The gap in r²SCAN is typically 20 to 30% too narrow, by our tests.", "With spin–orbit coupling a gap in r²SCAN is usually too narrow, so it needn't be nearer the real one than the gap without."], "caution": "The crystal's structure or ground state is in some doubt; see the notes after the results.", "values": {"host_band_gap_eV": 4.82, "stable_charges": [1, 0], "further_charges_may_be_stable": true, "transition_levels": [{"charges": "+1/0", "above_valence_band_eV": 4.18, "below_conduction_band_eV": 0.65}]}, "structure": {"cell": {"a": 8.198, "b": 5.408, "c": 9.51}, "sites": [["Tl", "4c", 0.009, 0.25, 0.1834], ["Al", "4c", 0.3079, 0.25, 0.9124], ["Si", "4c", 0.2087, 0.25, 0.5731], ["O", "4c", 0.0148, 0.25, 0.562], ["O", "4c", 0.269, 0.25, 0.734], ["O", "8d", 0.2146, 0.5075, 0.9932]], "relaxed_in": "r²SCAN", "starting_structure": "a measured one from the Crystallography Open Database"}, "ground_state": {"method": "r²SCAN", "program": "our DFT code", "energy_above_hull_meV_per_atom": 0, "magnetic_order": "none"}, "notes_on_the_results": {"notes": ["VASP then ran HSE06 on two of the defect's structures and on the perfect cell, with the atoms held. Those are the states that were stable in r²SCAN or might become so, with any other spin that lay lowest in PBEsol but that neither of the two could hold, and the hybrid hasn't tested any other charge. The valence-band top is the perfect cell's highest level, moved by r²SCAN's step from its k-point to the true top, and the gap of 4.8 eV is HSE06's by our DFT code. These values leave out spin–orbit coupling, which narrows the ground state's gap by 0.22 eV.", "As the Fermi level rises through the gap, the defect's charge goes from +1 to 0. (+1/0) lies 4.18 eV above the valence-band top and 0.65 eV below the conduction-band bottom. No negative state was found to be stable in the gap (but no starting structure put a second electron into the first one's distortion).", "Counting from the valence-band top, the study from r²SCAN's energies, in the same gap, has (+1/0) at 3.43 eV. That study's energy at a charge of 0 isn't plain r²SCAN's, whose self-interaction tends to spread a carrier. The trapped electron's energy is taken from its orbital, as calculated in the same structure without that carrier. Not all of that study's levels are settled.", "At a charge of +1, it has 4 O at 1.78 to 1.83 Å, where Al had 4 O at 1.71 to 1.76 Å. At a charge of 0, with one unpaired electron and 96% of the atoms' spin on one Ti, it has 4 O at 1.86 to 1.94 Å, where Al had 4 O at 1.71 to 1.76 Å, and lies 0.3 Å off the site.", "With self-interaction taken out, the study in r²SCAN traps an electron 1.40 eV from the conduction-band bottom, at a charge of 0. Methods can differ by half an eV or more on such a carrier, even on one structure.", "The remaining notes are on the crystal's structure and ground state.", "The crystal's relaxation began in space group P2_1/c with 28 atoms in the primitive cell, and ended within 0.03 Å of the higher symmetry of space group Pnma.", "Learned potentials relaxed some other structures of this formula and put them higher, and DFT didn't calculate them, so one may still be lower."], "on_the_method": {"known_error": "Twenty donors' levels were 0.13 eV from measured ones on average, but the eight deeper than 0.1 eV were 0.3 off and the worst 1.2."}}, "run_times": {"this_property": ["Our DFT code, r²SCAN single point (28 atoms, 24 k-points): 19 s on 4 vCPUs (Intel Xeon).", "Our DFT code, r²SCAN single point (28 atoms, 90 k-points): 19 s on 16 vCPUs (Intel Xeon).", "Our DFT code, HSE06 single point (28 atoms, 18 k-points): 2.0 min on 16 vCPUs (Intel Xeon).", "Our DFT code, r²SCAN single point with band energies (28 atoms, 54 k-points, bands at 4 k-points): 13 s on 16 vCPUs (Intel Xeon).", "Our DFT code, r²SCAN DFPT Γ-point phonons, permittivity and Born charges with their ground state (28 atoms, 24 k-points, further k-points of its own for the field's response): 62 s on 16 vCPUs (AMD EPYC).", "pydefect, finite-size charge corrections, 23 runs: 2 to 5 s each on 4 vCPUs, summing to 65 s.", "Its runs, timed or not, include those on the perfect crystal, and the semilocal search for the defect's structures."]}}